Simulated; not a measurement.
{"formula": "Y4N2S3", "space_group": "Pnnm", "property": "elastic stiffness", "method": {"name": "r²SCAN, from the stresses under strains of about 1% with the atoms relaxed, at 0 K", "program": "dft", "known_error": "In our tests of r²SCAN on semiconductors and insulators without moments, the bulk modulus was typically 6% from the measured one (167 crystals), and the shear modulus 4%, mostly too high (57)."}, "notes": ["The constants are the independent ones, in Voigt's notation, with x along a and y in the plane of a and b.", "The first three moduli are a polycrystal's, as Hill's means of Reuss's and Voigt's bounds, and they give the sound speeds and the Debye temperature. The hydrostatic bulk modulus is a single crystal's, in the limit of zero pressure. The minimum conductivity is Cahill's estimate of what vibrations alone would carry in the same solid fully disordered, at high temperature, and isn't the crystal's.", "An elastically stable crystal can still have unstable vibrations.", "The remaining notes are on the crystal's structure and ground state.", "The gap in r²SCAN is typically 20 to 30% too narrow, by our tests."], "structure": {"cell": {"a": 6.567, "b": 14.654, "c": 3.807}, "sites": [["Y", "4g", 0.213, 0.4366, 0], ["Y", "4g", 0.2849, 0.1552, 0], ["N", "4g", 0.1231, 0.5835, 0], ["S", "2a", 0, 0, 0], ["S", "4g", 0.2974, 0.7972, 0]], "relaxed_in": "r²SCAN", "starting_structure": "a calculated one from the Materials Project"}, "values": {"bulk_modulus_GPa": 74.9, "shear_modulus_GPa": 43.6, "young_modulus_GPa": 110, "poisson_ratio": 0.26, "elastically_stable": true, "elastic_constants_GPa": {"C11": 68.7, "C12": 58.2, "C13": 45.7, "C22": 167, "C23": 64.9, "C33": 189, "C44": 51.7, "C55": 55.3, "C66": 43.7}, "density_g_per_cm3": 4.35, "hydrostatic_bulk_modulus_GPa": 65.1, "bulk_modulus_bounds_GPa": [65.1, 84.8], "shear_modulus_bounds_GPa": [40.0, 47.2], "universal_anisotropy_index": 1.2, "bulk_over_shear_modulus": 1.72, "young_moduli_along_x_y_z_GPa": [45.2, 114, 153], "linear_compressibilities_along_x_y_z_per_TPa": [12.5, 0.86, 1.96], "longitudinal_sound_speed_km_per_s": 5.53, "transverse_sound_speed_km_per_s": 3.17, "mean_sound_speed_km_per_s": 3.52, "debye_temperature_K": 384, "minimum_lattice_thermal_conductivity_W_per_m_K": 0.89}, "ground_state": {"method": "r²SCAN", "program": "dft", "energy_above_hull_meV_per_atom": 42, "magnetic_order": "none"}, "notes_on_the_results": {"notes": ["The remaining notes are on the crystal's structure and ground state.", "The crystal lies 42 meV per atom above another structure of this formula, one from the Materials Project in space group C2/m."]}, "run_times": {"this_property": ["r²SCAN relaxation in a fixed cell for the elastic constants, 7 runs (18 atoms, 48 k-points): from 12 s (2 steps) to 19 s (4 steps) on 16 vCPUs (AMD EPYC), summing to 1.8 min."]}}